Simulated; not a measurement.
{"formula": "MgAu14Zn", "space_group": "P4/mmm", "property": "Mössbauer parameters", "of": {"nucleus": "197Au"}, "method": {"name": "r²SCAN", "program": "dft", "known_error": "Those of linear gold(I) were 11 to 38% too small, and those of square-planar gold(III) up to 1.9 mm/s off, most of all where the measured one is near zero."}, "notes": ["Spin–orbit coupling is left out, which can move the gradients at and beside Au. In our tests it moved some heavy elements' by next to nothing, and Bi's in Bi₂Se₃ by over half."], "caution": "Some of these results are doubtful; see the notes after them.", "structure": {"cell": {"a": 5.788, "c": 8.236}, "sites": [["Mg", "1a", 0, 0, 0], ["Au", "1b", 0, 0, 0.5], ["Au", "1d", 0.5, 0.5, 0.5], ["Au", "2e", 0, 0.5, 0.5], ["Au", "2f", 0, 0.5, 0], ["Au", "8r", 0.2508, 0.2508, 0.2434], ["Zn", "1c", 0.5, 0.5, 0]], "relaxed_in": "r²SCAN", "starting_structure": "a calculated one from the Alexandria database"}, "values": {"sites": {"Au1": {"isomer_shift_mm_per_s": null, "quadrupole_splitting_mm_per_s": 0.08}, "Au2": {"isomer_shift_mm_per_s": null, "quadrupole_splitting_mm_per_s": 0.21, "Vzz_1e21_V_per_m2": 1.97, "asymmetry": 0, "Vzz_axis": "along c"}, "Au3": {"isomer_shift_mm_per_s": null, "quadrupole_splitting_mm_per_s": 0.08, "Vzz_1e21_V_per_m2": 0.73, "asymmetry": 0.78, "Vzz_axis": "along c"}, "Au4": {"isomer_shift_mm_per_s": null, "quadrupole_splitting_mm_per_s": -1.13, "Vzz_1e21_V_per_m2": -10.5, "asymmetry": 0.31, "Vzz_axis": "along c"}, "Au5": {"isomer_shift_mm_per_s": null, "quadrupole_splitting_mm_per_s": -0.6, "Vzz_1e21_V_per_m2": -5.54, "asymmetry": 0.37, "Vzz_axis": "at right angles to c"}}}, "ground_state": {"method": "r²SCAN", "program": "dft", "energy_above_hull_meV_per_atom": 11, "magnetic_order": "none"}, "notes_on_the_results": {"notes": ["The parameters are for atoms at rest. Velocities are for the γ ray of 77.3 keV. The splitting has the sign of eQVzz, for the ground level's tabulated quadrupole moment Q of +547 mb (Stone, IAEA, INDC(NDS)-0833, 2021). A site's number counts its element's sites in the structure's order.", "At Au1 the isomer shift comes out as −0.77 mm/s.", "At Au1, a coarser mesh of k-points changes the quadrupole splitting by 0.03 mm/s.", "So its gradient, in 10²¹ V/m², isn't given as a value: Vzz = +0.78 along c and η = 0.", "At Au2 the isomer shift comes out as −0.40 mm/s.", "At Au3 the isomer shift comes out as −0.82 mm/s.", "At Au3, a coarser mesh of k-points changes the quadrupole splitting by 0.02 mm/s.", "At Au4 the isomer shift comes out as +0.51 mm/s.", "At Au5 the isomer shift comes out as −0.03 mm/s.", "By Löwdin's projections in the DFT code, Au2's d orbitals hold 9.80 electrons, and dxy + dx²−y² − (dxz + dyz)/2 − dz² is −0.01, with z along the axis of Vzz; Au4's d orbitals hold 9.78 electrons, and dxy + dx²−y² − (dxz + dyz)/2 − dz² is +0.02, with z along the axis of Vzz; Au5's d orbitals hold 9.78 electrons, and dxy + dx²−y² − (dxz + dyz)/2 − dz² is +0.01, with z along the axis of Vzz. These counts move charge from anions to cations, so they compare only between sites with like neighbours, and to about 0.03 electron. A positive imbalance makes Vzz more positive, but uneven p orbitals, which aren't counted, often outweigh it.", "The isomer shift is against a source in Pt, from the density at the nucleus by a straight line that is fitted to the measured shifts of 12 sites. It misses those by nearly a fifth of their range, so the shift isn't given as a value."]}, "run_times": {"this_property": ["r²SCAN single point with electric field gradients (16 atoms, 720 k-points): 2.9 min on 4 vCPUs (Intel Xeon).", "r²SCAN single point with electric field gradients on a coarser k-mesh as a check (16 atoms, 360 k-points): 98 s on 4 vCPUs (Intel Xeon).", "r²SCAN single point (16 atoms, 768 k-points): 36 s on 16 vCPUs (Intel Xeon).", "Together these used 28 vCPU-minutes."]}}